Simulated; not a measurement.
{"series": "Core levels after adsorption of the hydrides of C, N, O and F on α-cristobalite SiO₂(101) with 4.9 single silanols per nm²", "what_changes": "the element", "about": "These values are gathered from the members' own records, and the series may have further members that aren't given here. A pair of members is compared in the methods that have both. The methods disagree on it if two put it in opposite orders, each by more than any stated margin, and it's otherwise too close to tell if one is within that margin. Signs are counted likewise. A percentage is null where the mean size is within the margin. Agreement between methods doesn't show that they're right.", "quantities": [{"quantity": "shift of the named atom's line from the free molecule's, in eV", "methods_and_checks": ["Plane-wave PAW DFT in VASP 6.6.1, as the difference of total energies with and without a core hole, corrected on a surface for the hole's periodic images. Each functional takes the same structure, which r²SCAN+rVV10 in our DFT code relaxed, mostly from a learned potential's proposal. Each element's binding energies are tied to one measured line, so the functionals' agreement on their size shows little, and it's their changes between members that test them. The runs have a frozen core, and on our test molecules r²SCAN's 2p shifts of Al, Si, P and S were on average 6 to 7% larger than all-electron PySCF's, by up to 0.6 eV, and some metals' were off by as large a share or more. A small shift whose initial- and final-state parts nearly cancel can be off by a larger one. A member with unlike atoms of an element gives the sort that its note names. Unless the quantity names an element, that atom can be of another element from one member to the next, as the one that binds comes first. Outside metals each face has its own zero, its vacuum level, so a change of binding energy between faces includes that of their potentials, and spectra wouldn't show it as it stands. Members can differ in their site and coverage, and their own records have the known errors."], "members": [{"member": "NH3", "note": "1s of N in NH3 (which has no bond to the surface), bonded to 3 H; counted from free NH3's N bonded to 3 H; its sort is unchecked against measurements", "r²SCAN": 0.32, "HSE06": 0.33, "PBEsol": 0.28}, {"member": "H2O", "note": "1s of O in H2O (which has no bond to the surface), bonded to 2 H; counted from free H2O's O bonded to 2 H; its sort is unchecked against measurements", "r²SCAN": -0.1, "HSE06": -0.11, "PBEsol": -0.14}, {"member": "HF", "note": "1s of F in HF (which has no bond to the surface), bonded to H; counted from free HF's F bonded to H; its sort is unchecked against measurements", "r²SCAN": -1.79, "HSE06": -1.83, "PBEsol": -1.86}], "agreement": {"margin": 0.1, "all methods": {"on_each_member's_sign": {"agree": 2, "disagree": 0, "too_close_to_tell": 1}, "on_each_pair's_order": {"agree": 3, "disagree": 0}}, "HSE06 against r²SCAN": {"on_each_member's_sign": {"agree": 2, "disagree": 0, "too_close_to_tell": 1}, "on_each_pair's_order": {"agree": 3, "disagree": 0}, "mean_difference": -0.0133, "mean_absolute_difference_as_percent_of_the_mean_size": 2.7, "mean_absolute_difference_in_changes_between_members_as_percent_of_their_mean_size": 2.4}, "PBEsol against r²SCAN": {"on_each_member's_sign": {"agree": 2, "disagree": 0, "too_close_to_tell": 1}, "on_each_pair's_order": {"agree": 3, "disagree": 0}, "mean_difference": -0.05, "mean_absolute_difference_as_percent_of_the_mean_size": 6.8, "mean_absolute_difference_in_changes_between_members_as_percent_of_their_mean_size": 1.4}}}]}